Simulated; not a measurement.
{"formula": "C18H18O6Zn", "space_group": "C2", "property": "refractive index and optical absorption", "method": {"name": "r²SCAN+rVV10 by independent particles, moved to HSE06's gap, without excitons, local fields, phonons or spin–orbit coupling", "program": "dft", "known_error": "In our tests on three crystals of molecules or rare-gas atoms the refractive index was 6 to 9% too high, partly because their relaxed cells are denser than the measured ones."}, "notes": ["Local fields, which are strong in a molecule or a molecular ion, would lower the index most along its bonds, and can halve the birefringence, though they hardly changed a carbonate's.", "The onsets rest on HSE06's gap, which is too narrow in such crystals, and leave out excitons, which lower a real edge and so take back much of that error, or reverse it. In our two tests, that gap lay 0.3 and 0.4 eV above the measured edge of absorption.", "Coordinates of k are in the reciprocal axes of the conventional cell.", "The remaining notes are on the crystal's structure and ground state.", "In a crystal of molecules, the gap in r²SCAN+rVV10 was typically 35 to 45% narrower than by G₀W₀ in our tests."], "values": {"refractive_index_at_long_wavelengths": 1.83, "electronic_permittivity": 3.35, "refractive_index_at_589_nm": 1.91, "refractive_index_at_589_nm_by_polarisation": {"at 11° from a": 1.87, "at 22° from c": 1.9, "along b": 1.98}, "birefringence_at_long_wavelengths": 0.065, "birefringence_at_589_nm": 0.11, "abbe_number": 12, "onset_of_direct_absorption_at_1_per_μm_eV": 3.88, "onset_above_band_gap_eV": 0.24, "onset_of_direct_absorption_at_10_per_μm_eV": 3.89, "direct_absorption_at_589_nm_per_μm": 0, "efficiency_of_an_ideal_solar_cell_0.5_μm_thick_by_direct_absorption_percent": 0.1}, "structure": {"cell": {"a": 11.588, "b": 5.022, "c": 13.763, "beta": 101.04}, "sites": [["Zn", "2a", 0, 0.0258, 0], ["H", "4c", -0.0088, 0.3885, 0.6243], ["H", "4c", 0.0437, 0.4681, 0.913], ["H", "4c", 0.0779, 0.9905, 0.3324], ["H", "4c", 0.0792, 0.3597, 0.2287], ["H", "4c", 0.0925, 0.7213, 0.7411], ["H", "4c", 0.1046, 0.0969, 0.5309], ["H", "4c", 0.1677, 0.3149, 0.9442], ["H", "4c", 0.1806, 0.6508, 0.4486], ["H", "4c", 0.1935, -0.019, 0.8464], ["C", "4c", 0.0859, 0.4089, 0.6344], ["C", "4c", 0.1467, 0.7062, 0.105], ["C", "4c", 0.143, 0.5985, 0.6996], ["C", "4c", 0.1492, 0.2468, 0.5812], ["C", "4c", 0.1714, 0.3365, 0.2246], ["C", "4c", 0.1726, 0.9684, 0.3426], ["C", "4c", 0.2162, 0.4971, 0.1632], ["C", "4c", 0.2297, 0.7766, 0.407], ["C", "4c", 0.2349, 0.1329, 0.2885], ["O", "4c", 0.0387, 0.7463, 0.1112], ["O", "4c", 0.0803, 0.2927, 0.929], ["O", "4c", 0.1923, 0.8494, 0.0472]], "relaxed_in": "r²SCAN+rVV10", "starting_structure": "a measured one from the Crystallography Open Database"}, "ground_state": {"method": "r²SCAN+rVV10", "program": "dft", "energy_above_hull_meV_per_atom": 153, "magnetic_order": "none"}, "notes_on_the_results": {"notes": ["Every transition is moved up by 0.73 eV, which makes the least direct gap 3.88 eV, as in HSE06. The band gap in HSE06 is 3.64 eV, and without phonons nothing is absorbed between the two.", "The transition across r²SCAN+rVV10's least direct gap, at a point near k = (1, 0.4, 0), is weak: its Kane energy 2|p|²/m is 0.86 eV, as a mean over polarisations. The first transition at that point whose mean Kane energy is 1 eV or more lies 0.08 eV higher. But absorption is strong just above that gap, so the transition across the least direct gap doesn't describe the edge.", "Some polarisation reaches 1 per μm at 3.88 eV, and at 3.96 eV all of them do, a spread of 0.08 eV. The first polarisation lies nearly perpendicular to the ab plane and the last at 8° from a, 88° apart.", "Up to 11 eV, the mean ε₂, smoothed by 0.1 eV, has 6 peaks, of which the lowest in energy and the most prominent are 9.1 at 4.0 eV, 1.9 at 5.3 eV, 2.6 at 6.2 eV and 2.0 at 7.0 eV.", "The remaining notes are on the crystal's structure and ground state.", "Its volume ends 8% smaller than in the measured structure from which it began. The calculation leaves out thermal and zero-point expansion."]}, "run_times": {"this_property": ["HSE06 single point with band energies (43 atoms, 24 k-points, bands at 6 k-points): 42 s on 16 vCPUs (AMD EPYC).", "r²SCAN+rVV10 single point with independent-particle optics (43 atoms, 48 k-points, 24-point k-mesh for the optics, 168 bands, k·p interpolation between the k-points): 22 s on 16 vCPUs (AMD EPYC).", "r²SCAN+rVV10 single point with independent-particle optics (43 atoms, 48 k-points, 1 k-point for the optics, 59 empty bands): 28 s on 16 vCPUs (AMD EPYC).", "Together these used 25 vCPU-minutes."]}}